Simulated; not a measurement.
{"formula": "Sn2Ta2O7", "space_group": "Fd-3m", "property": "Seebeck coefficient against doping and temperature", "of": {"carriers": "holes"}, "method": {"name": "Boltzmann equation at a constant relaxation time, on HSE06's bands with spin–orbit coupling, as our own script fitted them to its levels and r²SCAN's", "program": "The DFT code and BoltzTraP2 26.3.1", "known_error": "In our only tests with gaps over 1 eV in r²SCAN, on three oxides and TiCoSb, whose gaps reach 2.2 eV, it fell short of all 14 measured coefficients, typically by a third."}, "notes": ["BoltzTraP2 interpolated the bands from 41 k-points that symmetry leaves distinct, and misses further points near the edges by about 1 meV.", "Each mass is that of one parabolic band with as many holes and the same conductivity or Seebeck coefficient.", "While one sign of carrier conducts, the coefficient depends on how the relaxation time changes with energy, and not on its length. The second set of values has scattering in proportion to the density of states, which in doped crystals missed measurements by more, nearly always falling short, and sometimes had the wrong sign.", "Doping only moves the Fermi level in the static crystal's bands, which is crude at 10²¹ per cm³. Phonon drag and polarons are left out, and whether the crystal can be so doped or so heated isn't calculated.", "The remaining notes are on the crystal's structure and ground state.", "The gap in r²SCAN is typically 20 to 30% too narrow, by our tests."], "caution": "Some of these results are doubtful; see the notes after them.", "values": {"net_doping_per_cm3": [1e+18, 1e+19, 1e+20, 1e+21], "seebeck_coefficient_microvolt_per_K": {"300 K": [792, 594, 396, 201], "600 K": [827, 628, 430, 229], "900 K": [835, 636, 438, 235]}, "seebeck_coefficient_with_scattering_by_density_of_states_microvolt_per_K": {"300 K": [750, 552, 357, 182], "600 K": [871, 673, 476, 284], "900 K": [938, 740, 542, 347]}, "conductivity_over_relaxation_time_1e18_per_ohm_m_s": {"300 K": [0.0043, 0.043, 0.42, 3.7], "600 K": [0.0025, 0.025, 0.25, 2.3], "900 K": [0.0018, 0.018, 0.18, 1.7]}, "fermi_level_below_the_valence_band_top_eV": {"300 K": [-0.19, -0.13, -0.07, 0.0], "600 K": [-0.42, -0.31, -0.19, -0.06], "900 K": [-0.67, -0.49, -0.31, -0.12]}, "conductivity_mass_in_electron_masses": {"300 K": [6.6, 6.6, 6.7, 7.5], "600 K": [11, 11, 11, 12], "900 K": [15, 15, 15, 16]}, "seebeck_mass_in_electron_masses": {"300 K": [10, 10, 10, 9.7], "600 K": [6.6, 6.6, 6.6, 6.1], "900 K": [4.7, 4.7, 4.7, 4.3]}, "highest_power_factor_over_relaxation_time_1e10_W_per_m_K2_s": {"300 K": 15, "600 K": 12, "900 K": 9.7}, "doping_at_that_power_factor_per_cm3": {"300 K": 1e+21, "600 K": 1e+21, "900 K": 1e+21}, "seebeck_coefficient_at_that_power_factor_microvolt_per_K": {"300 K": 201, "600 K": 229, "900 K": 235}, "gap_of_these_bands_eV": 2.27}, "structure": {"origin_choice": 2, "cell": {"a": 10.629}, "sites": [["Sn", "16c", 0, 0, 0], ["Ta", "16d", 0.5, 0.5, 0.5], ["O", "8a", 0.125, 0.125, 0.125], ["O", "48f", 0.4377, 0.125, 0.125]], "relaxed_in": "r²SCAN", "starting_structure": "a calculated one from the Materials Project"}, "ground_state": {"method": "r²SCAN", "program": "dft", "energy_above_hull_meV_per_atom": 137, "magnetic_order": "none"}, "notes_on_the_results": {"notes": ["The holes are so heavy that they may hop rather than move in bands, which the calculation assumes.", "The bands are r²SCAN's, corrected by a fit to HSE06's own levels at 33 k-points. Near the edges the fit misses a point that is left out of it by about 4 meV, on average.", "The bands have a gap of 2.27 eV, against a gap of 1.60 eV in r²SCAN with spin–orbit coupling.", "Within 0.3 eV of their top, the valence bands have maxima at L (4 valleys, shared by 2 bands), at X (3 valleys, shared by 2 bands, 0.03 eV lower) and at Γ (one valley, 0.27 eV lower). Valleys with a barrier of under 15 meV between them count as one.", "The highest power factor is sought among the dopings of 10¹⁷ to 10²¹ per cm³ that give the coefficient the carriers' own sign, and leave the Fermi level within 0.5 eV of the gap. At 300, 600 and 900 K it is still rising at one of those limits."]}, "run_times": {"this_property": ["r²SCAN+SOC single point with band energies, 5 runs (22 atoms, 3×3×3 k-mesh): from 8 s (bands at 13 k-points) to 55 s (bands at 56 k-points) on 16 vCPUs, summing to 97 s.", "Gaussian-process model of a hybrid's correction to the bands, 3 runs: 1 to 2 s each on 4 vCPUs (AMD EPYC), summing to 5 s.", "HSE06+SOC single point with band energies, 4 runs (22 atoms, 16 k-points, light settings): from 81 s (bands at 6 k-points) to 2.1 min (bands at 9 k-points) on 32 vCPUs (Intel Xeon), summing to 7.0 min.", "BoltzTraP2, band interpolation and Boltzmann transport (22 atoms, 12 bands, 41 irreducible k-points): 6 s on 4 vCPUs (AMD EPYC).", "BoltzTraP2, band interpolation and search for valleys (22 atoms, 12 bands, 41 irreducible k-points): 4 s on 4 vCPUs (AMD EPYC).", "Together these used 4.2 vCPU-hours."]}}